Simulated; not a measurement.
{"formula": "CoAsO4", "space_group": "C2/m", "property": "large polarons", "method": {"name": "r²SCAN+U+rVV10 (U = 2.3 eV on Co), by Fröhlich's model and Feynman's solution of it, from the band masses, the Born charges and the vibrations at Γ, with the response to a field in r²SCAN+U (U = 2.3 eV on Co)", "program": "dft", "known_error": "In our tests on six simple semiconductors and halides, the electrons' coupling lay within 20% of the value that follows from measurements in five (listed by Devreese, arXiv:cond-mat/0004497) and was half of it in CuCl (whose measured phonon we took from memory), and holes, edges of d or f bands and compounds of Pb, Bi or Po weren't tested."}, "notes": ["Spin–orbit coupling is left out. Where an edge is made of the levels of As, other than s levels, it can change that carrier's mass severalfold, and the other values change with the mass.", "Masses are in electron masses, at the polar phonons' energy from each band edge, and α is the Fröhlich coupling. The model leaves out short-range forces, which can trap a carrier whatever its α.", "Here k is in the reciprocal vectors of the cell that is given.", "The remaining notes are on the crystal's structure and ground state.", "In a compound of low-spin Fe, Co or Ni without moments, the gap in r²SCAN+U+rVV10 can be too wide as well as too narrow."], "caution": "The crystal's structure or ground state is in some doubt; see the notes after the results.", "values": {"electron_frohlich_coupling": 1.66, "electron_polaron_binding_meV": 120, "electron_polaron_mass_m_e": 1.9, "hole_frohlich_coupling": 2.87, "hole_polaron_binding_meV": 219, "hole_polaron_mass_m_e": 8.6, "mean_longitudinal_polar_phonon_meV": 72}, "structure": {"cell": {"a": 10.242, "b": 2.823, "c": 4.839, "beta": 118.79}, "sites": [["Co", "2a", 0, 0, 0], ["As", "2d", 0, 0.5, 0.5], ["O", "4i", 0.1095, 0, 0.4505], ["O", "4i", 0.3972, 0, 0.0756]], "relaxed_in": "r²SCAN+U+rVV10 (U = 2.3 eV on Co)", "starting_structure": "a calculated one from the Alexandria database"}, "ground_state": {"method": "r²SCAN+U+rVV10", "program": "dft", "energy_above_hull_meV_per_atom": 87, "magnetic_order": "none"}, "notes_on_the_results": {"notes": ["ε∞ is 4.68 and ε₀ is 9.30, and 1/ε∞ − 1/ε₀, as a mean over directions, is 0.100. The longitudinal polar modes that screen most lie between 35 and 90 meV.", "Electrons, at the zone-boundary point k = (0, 0, 0.5): the conductivity mass is 1.3, and α uses ⟨√m⟩² = 1.4. Summed over the polar modes, α is 1.66, and with a mean phonon of 71 meV the length √(ħ/2mω) is 6.2 Å. The polaron is bound by 120 meV, and its mass is 1.9. With the band's anisotropy, the coupling adds to the polaron's mass, to first order, as α = 1.95 would in a round band. By direction and band, the masses run from about 0.68 to 5.0 or more, so one mass stands for them only roughly.", "Holes, at a point near k = (1, 0.17, −0.22): the conductivity mass is 3.3, and α uses ⟨√m⟩² = 4.6. Summed over the polar modes, α is 2.87, and with a mean phonon of 73 meV the length √(ħ/2mω) is 3.4 Å. The polaron is bound by 219 meV, and its mass is 8.6. With the band's anisotropy, the coupling adds to the polaron's mass, to first order, as α = 4.32 would in a round band. By direction and band, the masses run from about 1.4 to 93 or more, so one mass stands for them only roughly. So heavy a carrier, with so short a length, may really be a small polaron, which this model doesn't describe. Many carriers would lie further from the edge than the band was followed, so the conductivity mass and the polaron's mass are rough.", "Each band within 0.12 eV of an edge is calculated out to 0.4 Å⁻¹ from it, and interpolated smoothly between the calculated directions. The conductivity mass is from the carriers' mean squared speed in those bands, by Boltzmann's weights. Their kT is set to two fifths of the phonons' energy, so that a parabolic band's current would be carried at that energy.", "For the coupling and the range of masses, a band is taken as a parabola in each direction, which understates α and the polaron's mass where it flattens further out. Where it doesn't reach the phonons' energy, the parabola is fitted where it comes nearest to that, and is rough. In the coupling, a split-off band counts by its Boltzmann factor at 300 K, or is left out if it's over 0.04 eV away and flat in some direction. A polaron's mass is the conductivity mass times the factor that Feynman's whole solution gives for the ellipsoid that best fits its band.", "The remaining notes are on the crystal's structure and ground state.", "Another structure of this formula, one built by analogy with a form of RhAsO₄, in space group I4_1md, lies 68 meV per atom below the crystal."]}, "run_times": {"this_property": ["r²SCAN+U+rVV10 finite-difference Γ-point phonons with their ground state (6 atoms, 135 k-points): 18 s on 16 vCPUs (Intel Xeon).", "r²SCAN+U DFPT permittivity and Born charges with their ground state (6 atoms, 135 k-points, further k-points of its own for the field's response): 28 s on 4 vCPUs (Intel Xeon).", "r²SCAN+U+rVV10 single point with band energies (6 atoms, 648 k-points, bands at 105 k-points): 17 s on 4 vCPUs (Intel Xeon).", "r²SCAN+U+rVV10 single point with band energies (6 atoms, 648 k-points, bands at 392 k-points): 5 s on 16 vCPUs (Intel Xeon).", "r²SCAN+U+rVV10 single point with band energies (6 atoms, 648 k-points, bands at 393 k-points): 59 s on 4 vCPUs (Intel Xeon).", "Together these used 13 vCPU-minutes."]}}